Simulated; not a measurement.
{"formula": "Ti2ZnO", "space_group": "Cmcm", "property": "plasma frequency and Fermi velocity", "method": {"name": "r²SCAN", "program": "The DFT code and BoltzTraP2 26.3.1", "known_error": "In our tests on 28 metals, its plasma frequencies missed the measured ones by 13% in the median and were mostly too high, most of all in the magnets Fe and FeSn, at 1.7 and 2.6 times the measured."}, "notes": ["BoltzTraP2 interpolated the bands from 480 irreducible k-points. The sums over the Fermi surface are at 300 K, without spin–orbit coupling. The plasma frequency is Drude's, unscreened. All electrons are taken to have one mean free path λ, which isn't calculated. Correlations that make electrons heavier are left out.", "These are the figures of the magnetic order that is given, and can change much with that order."], "caution": "The crystal's structure or ground state is in some doubt; see the notes after the results.", "structure": {"cell": {"a": 2.912, "b": 16.799, "c": 4.092}, "sites": [["Ti", "4c", 0, 0.1093, 0.25], ["Ti", "4c", 0, 0.2999, 0.25], ["Zn", "4c", 0, 0.46, 0.25], ["O", "4c", 0, 0.7036, 0.25]], "relaxed_in": "r²SCAN", "starting_structure": "a calculated one, made by putting other elements into a structure from the Materials Project or the Crystallography Open Database and relaxing it with the learned potential PET-OMat"}, "values": {"plasma_frequency_eV": 2.32, "rms_fermi_velocity_1e5_m_per_s": 2.3, "resistivity_times_mean_free_path_1e-16_ohm_m2": 22.6, "lowest_plasma_frequency_eV": 1.09, "highest_plasma_frequency_eV": 2.77, "resistivity_times_mean_free_path_along_best_axis_1e-16_ohm_m2": 15.0, "resistivity_times_mean_free_path_along_worst_axis_1e-16_ohm_m2": 85.5}, "ground_state": {"method": "r²SCAN", "program": "dft", "energy_above_hull_meV_per_atom": 97, "magnetic_order": "antiferromagnetic", "kind_of_order_is_decided_in_this_method": false}, "notes_on_the_results": {"notes": ["The plasma frequency is 2.77 eV along c, 2.69 along a and 1.09 along b, with a root mean square of 2.32.", "The resistivity times λ is 15.0 × 10⁻¹⁶ Ω m² along c, 18.4 along a and 85.5 along b, with a harmonic mean of 22.6.", "The remaining notes are on the crystal's structure and ground state.", "The magnetic order is undecided, since the lowest states are too close to rank with confidence. DFT often gives a metal weak moments that the real one lacks, so this one's may not be real."]}, "run_times": {"this_property": ["r²SCAN single point with band energies, 5 runs (16 atoms, 480 k-points, spin-polarised): from 33 s (bands at 84 k-points) to 49 s (bands at 480 k-points) on 16 vCPUs, summing to 3.5 min.", "BoltzTraP2, band interpolation and Boltzmann transport, 3 runs (16 atoms, 16 bands): from 4 s (84 irreducible k-points) to 6 s (480 irreducible k-points) on 4 vCPUs (AMD EPYC), summing to 14 s.", "Together these used 56 vCPU-minutes."]}}